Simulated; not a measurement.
{"formula": "Li4CrVO6", "space_group": "C2", "property": "magnetic ground state among collinear orders", "method": {"name": "r²SCAN+U (U = 1 eV on Cr and 1 eV on V)", "program": "dft", "known_error": "On oxides and halides with a U in our tests, it told rightly whether a magnet has a net moment or is an antiferromagnet in 158 of 184, missed measured ordered moments by 0.3 μB on average, and gave an order to 10 of 11 that really have none. Its competing phases and elements may have used any of our builds. Put on one zero, their energies agreed within 0.13 meV per atom in nine of ten, but about one magnetic run in fifty ended in another state."}, "notes": ["The moments are spins alone, and a site's is that within a sphere whose radius is about 0.4 of its atom's shortest bond.", "In our tests on oxides, the gap in r²SCAN with a U missed measured ones by 0.5 eV on average, and was about as often too wide as too narrow."], "caution": "Some of these results are doubtful; see the notes after them.", "structure": {"cell": {"a": 4.977, "b": 8.608, "c": 5.013, "beta": 109.6}, "sites": [["Li", "2a", 0, 0, 0], ["Li", "2a", 0, 0.3198, 0], ["Li", "2a", 0, 0.6551, 0], ["Li", "2b", 0, 0.1584, 0.5], ["Cr", "2b", 0, 0.8256, 0.5], ["V", "2b", 0, 0.4905, 0.5], ["O", "4c", 0.2209, 0.653, 0.7297], ["O", "4c", 0.2357, 0.4848, 0.2754], ["O", "4c", 0.244, 0.341, 0.7269]], "relaxed_in": "r²SCAN+U (U = 1 eV on Cr and 1 eV on V)", "starting_structure": "a calculated one from the Open Quantum Materials Database"}, "values": {"magnetic_order": "ferromagnetic", "kind_of_order_is_decided_in_this_method": false, "net_moment_μB_per_formula_unit": 3.0, "magnetisation_T": 0.35, "site_moments_μB": {"Cr": 2.36, "V": 0.1}, "list_of_orders": [{"order": "parallel spins", "energy_meV_per_magnetic_atom": 0}, {"order": "spins opposed in none of the Cr–Cr pairs at 4.97 Å, all at 5.01 Å and all at 5.76 Å", "energy_meV_per_magnetic_atom": 0.0}, {"order": "spins opposed in 1/3 of the Cr–Cr pairs at 4.97 Å, all at 5.01 Å and all at 5.76 Å", "energy_meV_per_magnetic_atom": 2.4}, {"order": "spins opposed in 2/3 of the Cr–Cr pairs at 4.97 Å, all at 5.01 Å and all at 5.76 Å", "energy_meV_per_magnetic_atom": 4.9}]}, "ground_state": {"method": "r²SCAN+U", "program": "dft", "energy_above_hull_meV_per_atom": 80}, "notes_on_the_results": {"notes": ["By their coarse meshes of k-points, the list's energies can be several meV off.", "The magnetic order is undecided, since the lowest states are too close to rank with confidence. One of them has opposed spins and no net moment, and the values are for another.", "This is the lowest state found from eight collinear starts. The list's distances and energies, per Cr, are from rougher runs with fewer k-points, on the structure relaxed from parallel spins. With the full k-points, and relaxed only where that promised a gain, the best other state lies within 0.1 meV per Cr of it. The gap depends on the order: in r²SCAN+U and on the same k-points, another state, with opposed spins and no net moment, has a gap that is 0.14 eV wider. The list leaves out further states, from +4.9 up."]}}